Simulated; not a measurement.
{"formula": "SrZrO3", "space_group": "Pnma", "property": "relaxed structure and ground state", "method": {"name": "PBEsol", "program": "dft", "in_general": "The crystal is relaxed with density functional theory in a plane-wave PAW code, using PBEsol, a GGA functional, with spin. DFT starts from a learned potential's guess (PET-MAD or PET-OMat) where that lies near the starting structure, and from the starting structure too where the guess goes far. A few collinear magnetic orders are tried wherever a moment survives, and the relaxation keeps the starting symmetry unless such an order lowers it. All this is at 0 K, for perfectly ordered crystals, without zero-point energy, spin–orbit coupling, a Hubbard U or long-range dispersion forces."}, "structure": {"cell": {"a": 5.815, "b": 8.162, "c": 5.758}, "sites": [["Sr", "4c", 0.033, 0.25, 0.4924], ["Zr", "4a", 0, 0, 0], ["O", "4c", 0.4795, 0.25, 0.5778], ["O", "8d", 0.2136, 0.5412, 0.7134]], "relaxed_in": "PBEsol", "starting_structure": "a measured one from the Crystallography Open Database", "before_relaxation": {"space_group": "Pnma", "cell": {"a": 5.811, "b": 8.196, "c": 5.791}, "sites": [["Sr", "4c", 0.0242, 0.25, 0.496], ["Zr", "4a", 0, 0, 0], ["O", "4c", 0.488, 0.25, 0.589], ["O", "8d", 0.208, 0.525, 0.7197]]}}, "values": {"volume_Å3_per_atom": 13.66, "density_g_per_cm3": 5.51, "formation_energy_eV_per_atom": -3.378, "band_gap_eV": 3.75, "least_direct_gap_eV": 3.78, "magnetic_order": "none"}, "measured": ["Measured at an unlisted temperature: a = 5.811 Å, b = 8.196 Å and c = 5.791 Å (Cavalcante et al., Solid State Sciences 9, 1020, 2007; COD 1528398). The relaxed volume is 0.9% smaller. In the measured cell, the relaxed fractional coordinates put every atom within 0.15 Å of its measured place."], "notes_on_the_results": {"notes": ["Relaxed SrZrO₃: space group Pnma, 20 atoms in the primitive cell, 13.66 Å³ per atom, 5.51 g/cm³", "Neighbours: Sr has 10 O (8 at 2.49 to 2.89 and 2 at 3.26 to 3.30 Å) [2 more O at 3.46 Å]. Zr has 6 O (4 at 2.09 and 2 at 2.10 Å) [ZrO₆ octahedron]. O1 has 2 Zr at 2.09 Å (154° apart) and 4 Sr (2 at 2.49 to 2.64 and 2 at 3.26 to 3.30 Å). O2 has 2 Zr at 2.09 and 2.10 Å (155° apart) and 3 Sr (1 at 2.52, 1 at 2.77 and 1 at 2.89 Å). The shortest Sr–Zr distance is 3.40 Å.", "Formation energy: −3.378 eV per atom, from fcc Sr (space group Fm-3m), hcp Zr (space group P6_3/mmc) and O₂ molecules.", "Magnetism: no moments survive from a start with parallel spins.", "Band gap (PBEsol): 3.75 eV, indirect, from a point near k = (0, 0.15, 0.15) to Γ. At their nearest, the two edges' k-points lie 0.20 Å⁻¹ apart. The least direct gap is 3.78 eV, at Γ. Here k is in the reciprocal axes of the conventional cell."]}, "run_times": {"this_calculation": ["PBEsol single point, 2 runs (20 atoms): 9 s (36 k-points, spin-polarised) and 24 s (150 k-points) on 4 vCPUs.", "PBEsol relaxation (20 atoms, 36 k-points, 8 steps): 21 s on 4 vCPUs (Intel Xeon).", "PBEsol single point with band energies (20 atoms, 36 k-points, bands at 72 k-points): 10 s on 16 vCPUs (Intel Xeon).", "PBEsol single point with band energies, 2 runs (20 atoms, 36 k-points): 7 s (bands at 10 k-points) and 9 s (bands at 29 k-points) on 4 vCPUs (AMD EPYC).", "Together these used 7.3 vCPU-minutes."]}}